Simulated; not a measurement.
{"formula": "AuSb5", "space_group": "C2/m", "property": "Mössbauer parameters", "of": {"nucleus": "197Au"}, "method": {"name": "r²SCAN+rVV10", "program": "dft", "known_error": "Those of linear gold(I) were 11 to 38% too small, and those of square-planar gold(III) up to 1.9 mm/s off, most of all where the measured one is near zero."}, "notes": ["Spin–orbit coupling is left out, which can move the gradients at and beside Au and Sb. In our tests it moved some heavy elements' by next to nothing, and Bi's in Bi₂Se₃ by over half.", "The line was fitted to shifts from −1.47 to +2.45 mm/s, so one outside that range may be further off."], "values": {"sites": {"Au": {"isomer_shift_mm_per_s": null, "quadrupole_splitting_mm_per_s": -1.7, "Vzz_1e21_V_per_m2": -16.0, "asymmetry": 0.04, "Vzz_axis": "towards a neighbouring Sb"}}}, "structure": {"cell": {"a": 12.714, "b": 4.236, "c": 7.309, "beta": 125.41}, "sites": [["Au", "2a", 0, 0, 0], ["Sb", "2d", 0, 0.5, 0.5], ["Sb", "4i", 0.1533, 0, 0.4579], ["Sb", "4i", 0.3342, 0, 0.9963]], "relaxed_in": "r²SCAN+rVV10", "starting_structure": "a calculated one from the Alexandria database"}, "ground_state": {"method": "r²SCAN+rVV10", "program": "dft", "energy_above_hull_meV_per_atom": 51, "magnetic_order": "none"}, "notes_on_the_results": {"notes": ["The parameters are for atoms at rest. Velocities are for the γ ray of 77.3 keV. The splitting has the sign of eQVzz, for the ground level's tabulated quadrupole moment Q of +547 mb (Stone, IAEA, INDC(NDS)-0833, 2021).", "At Au the isomer shift comes out as +2.73 mm/s.", "By Löwdin's projections in the DFT code, Au's d orbitals hold 9.63 electrons, and dxy + dx²−y² − (dxz + dyz)/2 − dz² is +0.08, with z along the axis of Vzz. These counts move charge from anions to cations, so they compare only between sites with like neighbours, and to about 0.03 electron. A positive imbalance makes Vzz more positive, but uneven p orbitals, which aren't counted, often outweigh it.", "The isomer shift is against a source in Pt, from the density at the nucleus by a straight line that is fitted to the measured shifts of 12 sites. It misses those by nearly a fifth of their range, so the shift isn't given as a value."]}, "run_times": {"this_property": ["r²SCAN+rVV10 single point with electric field gradients (6 atoms, 2,673 k-points): 63 s on 16 vCPUs (Intel Xeon).", "r²SCAN+rVV10 single point with electric field gradients on a coarser k-mesh as a check (6 atoms, 1,152 k-points): 2.3 min on 4 vCPUs (Intel Xeon).", "r²SCAN+rVV10 single point (6 atoms, 576 k-points): 14 s on 16 vCPUs (AMD EPYC).", "Together these used 30 vCPU-minutes."]}}